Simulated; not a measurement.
{"subject": "HfS₂ with P on 2.08% of the S sites (6.2×10²⁰ cm⁻³)", "series": ["Dopants on 2.08% of the S sites of HfS₂ (6.2×10²⁰ cm⁻³)", "P on S in HfS₂"], "host": {"name": "HfS₂", "space_group": "P-3m1", "conventional_vectors_ang": {"a": [1.815, -3.144, 0.0], "b": [1.815, 3.144, 0.0], "c": [0.0, 0.0, 5.88]}, "about": "Its lattice was relaxed beforehand in our DFT code, with r²SCAN+rVV10. It's the bulk layered crystal, and not a monolayer. Where the cell has several layers, only one holds a dopant.", "conduction_edge_at": "L", "valence_edge_at": "a point 0.17 Å⁻¹ from Γ"}, "cell": {"about": "One neutral dopant in a periodic cell with the undoped lattice, so the dopants form an ordered array, all of them substitutional, with no pairs, clusters or compensating defects. It doesn't show whether so much can be dissolved, or how much of it would be active in a real sample. In particular, one neutral dopant can't form a negative DX centre by taking another's electron.", "formula": "Hf24S47P", "nearest_dopants_apart_ang": 11.8, "vectors_ang": [[0.0, 0.0, 11.76], [0.0, 12.576, 0.0], [-10.891, -6.288, 0.0]]}, "structure": {"method": "r²SCAN+rVV10 in VASP 6.6.1 (our patched build), on a k-mesh of 3×3×3, through Γ, with our own optimiser. PBEsol first relaxed 6 starts with no symmetry in a cell of 72 atoms: the dopant on its site, with its neighbours moved out or in, with a bond broken in either of two ways, and shaken. r²SCAN+rVV10 then relaxed the lowest few there, each with the symmetry that it nearly had, and the best once more with no symmetry and a bond stretched. A form with less symmetry is taken only if it's lower by about 0.03 eV. In r²SCAN+rVV10, a dopant whose valence differs from the replaced atom's began with a moment, and unless one is given lost it, or was lower without it. A hybrid's own relaxation, which wasn't run, might trap a carrier that this leaves free.", "site": "S site, beside 3 Hf", "point_group": "3m", "keeps_the_site's_symmetry": true, "dopant's_move_ang": 0.05, "bonds_ang": ["Hf 2.573", "Hf 2.573", "Hf 2.573"], "moment_bohr_magnetons": 1.0, "the_replaced_atom's_bonds_ang": ["Hf 2.539", "Hf 2.539", "Hf 2.539"], "atoms_near_the_dopant_ang": ["P 0.000 0.000 0.000", "Hf 0.000 -2.120 -1.459", "Hf 1.835 1.060 -1.459", "Hf -1.835 1.060 -1.459", "S 0.000 2.079 -2.885", "S 1.800 -1.039 -2.885", "S -1.800 -1.039 -2.885", "S 0.000 2.088 2.948", "S 1.808 -1.044 2.948", "S -1.808 -1.044 2.948", "S -3.655 -0.004 -0.038", "S 1.824 3.168 -0.038", "S -1.824 3.168 -0.038", "S 1.831 -3.163 -0.038", "S -1.831 -3.163 -0.038", "S 3.655 -0.004 -0.038"]}, "lattice_strain": {"method": "r²SCAN+rVV10 in VASP 6.6.1 (our patched build): the doped cell's stress, less the undoped cell's and corrected for the plane waves' cutoff and the forces left on its atoms, over the host's stiffness. This is the strain that would free the cell, to first order, averaged over the dopant's orientations. It includes the free carriers' own effect. The bands below are at the undoped lattice, and the gap's further change is the undoped host's under this strain, in r²SCAN+rVV10.", "known_error": "Against measured lattices, for 17 dopants in Si, Ge, diamond, GaAs, GaSb and two oxides, the median error in the strain over the dopants' density was 0.25 Å³, or 9%, with every sign right, which passed our check. In those oxides, Nb's in SrTiO₃ was 1% too large, and Sn's in In₂O₃ 37% too small. It has no layered host.", "mean_linear_strain_percent": -0.066, "by_axis_percent": {"across c": 0.126, "along c": -0.45}, "linear_strain_over_the_dopants'_density_ang3": -1.06, "gap's_further_change_eV": -0.012}, "bands": {"method": "Each method is a self-consistent run in VASP 6.6.1 (our patched build) on the structure above, with a Gaussian smearing of 0.08 eV and no spin–orbit coupling. Our own script unfolds its orbitals by projecting them on the host's Bloch states. A doped cell's band edge is where most of the weight of the host's edge state has gone, so the dopant's own states may lie in the gap beyond it. Where the dopant splits degenerate states, an edge or valley is the mean of those that fold onto one k-point of the cell. Changes are from the same cell with no dopant, and an edge's own shift is against the mean potential at the cores of the host's atoms beyond the dopant's neighbours. A share on an atom is that of the weight within all the atoms' spheres. Carriers count as free where over half of their orbital (or 35%, if that gives a whole number of them) lies on the host's few states nearest the edge, or nearly all on its nearest dozen, and the edge itself holds some. Two filled orbitals that share one such state evenly count as one. The plane waves reach 330 eV, with the PAW files Hf_pv, P_GW and S_GW. Levels are from the doped cell's valence edge, and their ranges are over the k-points that were run. The dopant's own are the states with over a quarter of their weight on it, within the energies that were looked at. For these levels, an edge that isn't well defined is taken as the undoped cell's, aligned by the potential at the cores, or, in a cell with no free carriers or partly filled band, as its lowest empty level, if that is higher.", "known_error": "Which of a dopant's carriers are bound, and its own levels, weren't checked against measurements, and one dopant in a cell can't be a mixture of charge states. Mo on 6.25% of In₂O₃'s In sites has no free electrons here in HSE06, though measured Mo-doped films have 2 to 5×10²⁰ cm⁻³. In our tests on F in ZnO and Al in Si, a cutoff of 620 eV with finer grids moved the meta-GGAs' change of gap, Fermi level and mass by at most 1%. For Al in 54 atoms of Si, a finer k-mesh moved HSE06's by 3%, 1% and under 1%. The array's shape matters. For 147 dopants in two shapes of cell, scaled to one concentration, r²SCAN's change of gap differed by a median of 0.012 eV (28% of it), and for one in ten by over 0.04 eV, or more than its own size.", "HSE06, a screened hybrid": {"k_mesh": "2×2×2, shifted off Γ", "spin": "It was started with a moment, and the array's moments are all parallel. An edge's level is the two spins' mean.", "outcome": "It gives no free carriers.", "moment_bohr_magnetons": {"cell": 1.0, "in_the_dopant's_sphere": 0.33, "in_its_neighbours'": 0.04}, "undoped_gap_eV": 1.855, "conduction_edge": {"shift_eV": 0.02, "weight_kept_percent": 99, "on_the_dopant_percent": 0.4, "minority_spin_over_majority_eV": 0.016}, "valence_edge": {"note": "It isn't well defined, since the dopant spreads its weight over levels that lie well apart.", "split_in_the_minority_spin_between": [{"shift_eV": -0.254, "weight_percent": 18}, {"shift_eV": -0.038, "weight_percent": 61}, {"shift_eV": 0.986, "weight_percent": 19}]}, "gap_between_the_cell's_filled_and_empty_bands_at_the_k_points_run_eV": 0.803, "impurity_bands_in_the_gap": [{"spin": "minority", "mean_eV": 0.95, "range_eV": [0.92, 0.99], "filled_percent": 0, "on_the_dopant_percent": 34, "on_its_neighbours_percent": 24, "can_hold_electrons": 1}], "dopant's_own_levels": [{"shell": "p", "lies": "in the gap", "spin": "minority", "mean_eV": 0.95, "range_eV": [0.92, 0.95], "filled_percent": 0, "on_the_dopant_percent": 34}], "energies_looked_at_eV": [-1.0, 4.7]}, "r²SCAN, a meta-GGA": {"k_mesh": "4×4×4, shifted off Γ", "spin": "It was started with a moment, and the array's moments are all parallel. An edge's level is the two spins' mean.", "outcome": "It gives no free carriers.", "moment_bohr_magnetons": {"cell": 1.0, "in_the_dopant's_sphere": 0.3, "in_its_neighbours'": 0.03}, "undoped_gap_eV": 1.388, "conduction_edge": {"shift_eV": 0.022, "weight_kept_percent": 99, "on_the_dopant_percent": 0.3, "split_in_the_minority_spin_between": [{"shift_eV": 0.001, "weight_percent": 87}, {"shift_eV": 0.184, "weight_percent": 8}], "minority_spin_over_majority_eV": 0.012}, "valence_edge": {"note": "It isn't well defined, since the dopant spreads its weight over levels that lie well apart.", "split_in_the_minority_spin_between": [{"shift_eV": -0.248, "weight_percent": 18}, {"shift_eV": -0.04, "weight_percent": 52}, {"shift_eV": 0.55, "weight_percent": 27}]}, "gap_between_the_cell's_filled_and_empty_bands_at_the_k_points_run_eV": 0.33, "impurity_bands_in_the_gap": [{"spin": "minority", "mean_eV": 0.5, "range_eV": [0.43, 0.56], "filled_percent": 0, "on_the_dopant_percent": 33, "on_its_neighbours_percent": 20, "can_hold_electrons": 1}], "dopant's_own_levels": [{"shell": "p", "lies": "in the gap", "spin": "minority", "mean_eV": 0.5, "range_eV": [0.43, 0.56], "filled_percent": 0, "on_the_dopant_percent": 33}], "energies_looked_at_eV": [-1.1, 4.0]}, "TASK, a meta-GGA made for band gaps": {"k_mesh": "4×4×4, shifted off Γ", "spin": "It was started with a moment, and the array's moments are all parallel. An edge's level is the two spins' mean.", "outcome": "It gives no free carriers.", "moment_bohr_magnetons": {"cell": 1.0, "in_the_dopant's_sphere": 0.35, "in_its_neighbours'": 0.01}, "undoped_gap_eV": 1.941, "conduction_edge": {"shift_eV": 0.02, "weight_kept_percent": 99, "on_the_dopant_percent": 0.3, "minority_spin_over_majority_eV": 0.01}, "valence_edge": {"note": "It isn't well defined, since the dopant spreads its weight over levels that lie well apart.", "split_in_the_minority_spin_between": [{"shift_eV": -0.185, "weight_percent": 30}, {"shift_eV": -0.001, "weight_percent": 43}, {"shift_eV": 0.66, "weight_percent": 23}]}, "gap_between_the_cell's_filled_and_empty_bands_at_the_k_points_run_eV": 0.41, "impurity_bands_in_the_gap": [{"spin": "minority", "mean_eV": 0.62, "range_eV": [0.57, 0.67], "filled_percent": 0, "on_the_dopant_percent": 37, "on_its_neighbours_percent": 20, "can_hold_electrons": 1}], "dopant's_own_levels": [{"shell": "p", "lies": "in the gap", "spin": "minority", "mean_eV": 0.62, "range_eV": [0.57, 0.67], "filled_percent": 0, "on_the_dopant_percent": 37}], "energies_looked_at_eV": [-1.0, 4.6]}, "LAK, a meta-GGA made for gaps and bonding": {"k_mesh": "4×4×4, shifted off Γ", "spin": "It was started with a moment, and the array's moments are all parallel. An edge's level is the two spins' mean.", "outcome": "It gives no free carriers.", "moment_bohr_magnetons": {"cell": 1.0, "in_the_dopant's_sphere": 0.34, "in_its_neighbours'": 0.02}, "undoped_gap_eV": 1.62, "conduction_edge": {"shift_eV": 0.021, "weight_kept_percent": 99, "on_the_dopant_percent": 0.3, "split_in_the_minority_spin_between": [{"shift_eV": 0.0, "weight_percent": 86}, {"shift_eV": 0.175, "weight_percent": 8}], "minority_spin_over_majority_eV": 0.012}, "valence_edge": {"note": "It isn't well defined, since the dopant spreads its weight over levels that lie well apart.", "split_in_the_minority_spin_between": [{"shift_eV": -0.237, "weight_percent": 18}, {"shift_eV": -0.033, "weight_percent": 54}, {"shift_eV": 0.698, "weight_percent": 21}]}, "gap_between_the_cell's_filled_and_empty_bands_at_the_k_points_run_eV": 0.53, "impurity_bands_in_the_gap": [{"spin": "minority", "mean_eV": 0.66, "range_eV": [0.6, 0.7], "filled_percent": 0, "on_the_dopant_percent": 35, "on_its_neighbours_percent": 23, "can_hold_electrons": 1}], "dopant's_own_levels": [{"shell": "p", "lies": "in the gap", "spin": "minority", "mean_eV": 0.66, "range_eV": [0.6, 0.7], "filled_percent": 0, "on_the_dopant_percent": 35}], "energies_looked_at_eV": [-1.1, 4.2]}, "agreement": "The methods agree on the number of free carriers."}, "run_times": ["PBEsol relaxation of a doped cell in VASP, 6 runs (72 atoms): 623 to 1,332 s each on 8 vCPUs (AMD EPYC, Intel Xeon).", "r²SCAN+rVV10 relaxation of a doped cell in VASP, 2 runs (72 atoms): 1,856 to 3,945 s each on 32 vCPUs (AMD EPYC).", "r²SCAN+rVV10 stress of the doped cell in VASP (72 atoms): 2,698 s on 32 vCPUs (Intel Xeon).", "r²SCAN+rVV10 stress of the undoped cell in VASP (72 atoms): 2,030 s on 32 vCPUs (AMD EPYC).", "r²SCAN bands of the doped cell in VASP (72 atoms): 1,745 s on 32 vCPUs (AMD EPYC).", "r²SCAN bands of the undoped cell in VASP (72 atoms): 871 s on 32 vCPUs (AMD EPYC).", "TASK bands of the doped cell in VASP (72 atoms): 1,503 s on 32 vCPUs (Intel Xeon).", "TASK bands of the undoped cell in VASP (72 atoms): 818 s on 32 vCPUs (AMD EPYC).", "LAK bands of the doped cell in VASP (72 atoms): 2,718 s on 32 vCPUs (Intel Xeon).", "LAK bands of the undoped cell in VASP (72 atoms): 1,560 s on 32 vCPUs (Intel Xeon).", "HSE06 bands of the doped cell in VASP (72 atoms): 10,710 s on 32 vCPUs (Intel Xeon).", "HSE06 bands of the undoped cell in VASP (72 atoms): 6,798 s on 32 vCPUs (AMD EPYC)."]}